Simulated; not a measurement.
{"formula": "NaTlPaCl6", "space_group": "P-31c", "property": "magnetic ground state among collinear orders", "method": {"name": "r²SCAN+rVV10", "program": "dft", "known_error": "On compounds of Ce, Yb and the actinides in our tests, it told rightly whether a magnet has a net moment or is an antiferromagnet in 29 of 41, and gave moments to 30 of 43 that have no magnetic order. Its competing phases and elements may have used any of our builds. Put on one zero, their energies agreed within 0.13 meV per atom in nine of ten, but about one magnetic run in fifty ended in another state."}, "notes": ["The moments are spins alone, and a site's is that within a sphere whose radius is about 0.4 of its atom's shortest bond.", "The values with spin–orbit coupling rest on a further run, with no atom moved and the spins started along c. All the others leave it out.", "Few compounds of Pa have been made, so a missing competing phase is likelier than usual.", "A partly filled 5f shell has several states in r²SCAN, and a calculation can end in one that is up to 0.1 eV per atom above the lowest, with another gap and another ranking of the magnetic orders.", "The moments on protactinium are the spins alone, without the orbital moment, which opposes the spin and is usually as large or larger. The real moments on protactinium, and their order, may be quite different, or they may vanish.", "This is the lowest state found from seven collinear starts.", "r²SCAN puts the filled 5f levels of protactinium too high and the empty ones too low, so the real gap may be much wider than r²SCAN's, as it was by 1.5 to 2 eV in our tests of three dioxides.", "With spin–orbit coupling a gap in r²SCAN+rVV10 is usually too narrow, so it needn't be nearer the real one than the gap without."], "caution": "Some of these results are doubtful; see the notes after them.", "values": {"magnetic_order": "ferromagnetic", "kind_of_order_is_decided_in_this_method": false, "net_moment_μB_per_formula_unit": 1.0, "magnetisation_T": 0.041, "site_moments_μB": {"Pa": 0.93}, "with_spin_orbit": {"sizes_of_spin_moments_μB": {"Pa": 0.86}, "net_spin_moment_μB_per_formula_unit": 0.93}, "without_it_on_the_same_k_points": {"sizes_of_spin_moments_μB": {"Pa": 0.93}, "net_spin_moment_μB_per_formula_unit": 1.0}}, "structure": {"cell": {"a": 7.104, "c": 13.039}, "sites": [["Na", "2c", "1/3", "2/3", 0.25], ["Tl", "2b", 0, 0, 0], ["Pa", "2d", "2/3", "1/3", 0.25], ["Cl", "12i", 0.0131, 0.3763, 0.6334]], "relaxed_in": "r²SCAN+rVV10", "starting_structure": "a calculated one from the Alexandria database"}, "ground_state": {"method": "r²SCAN+rVV10", "program": "dft", "energy_above_hull_meV_per_atom": 18}, "notes_on_the_results": {"notes": ["The magnetic order is undecided, since the lowest states are too close to rank with confidence. One of them has opposed spins and no net moment, and the values are for another. The spins lie 7.1 Å or more apart and hardly couple, so they would be paramagnetic at all but the lowest temperatures."]}}